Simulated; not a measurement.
{"formula": "Y6InSi2Se3", "space_group": "C2/m", "property": "electric field gradients and quadrupole couplings", "method": {"name": "r²SCAN+rVV10", "program": "dft", "known_error": "In our tests on 74 crystals, 83 quadrupole couplings of various elements lay typically 10% from the measured ones, and within 25% four times in five, though small ones can be far off."}, "notes": ["The gradients are for atoms at rest. Vzz is the tensor's principal value of largest size. A coupling is the size of eQVzz/h, for the isotope's tabulated quadrupole moment Q (Stone, IAEA, INDC(NDS)-0833, 2021). A site's number counts its element's sites in the structure's order.", "Spin–orbit coupling is left out, which can move the gradients at and beside In. In our tests it moved some heavy elements' by next to nothing, and Bi's in Bi₂Se₃ by over half."], "caution": "Some of these results are doubtful; see the notes after them.", "structure": {"cell": {"a": 18.293, "b": 4.094, "c": 8.408, "beta": 106.67}, "sites": [["Y", "4i", 0.171, 0, 0.0901], ["Y", "4i", 0.1718, 0, 0.5695], ["Y", "4i", 0.4997, 0, 0.7368], ["In", "2a", 0, 0, 0], ["Si", "4i", 0.3362, 0, 0.6748], ["Se", "2c", 0, 0, 0.5], ["Se", "4i", 0.3331, 0, 0.1727]], "relaxed_in": "r²SCAN+rVV10", "starting_structure": "a calculated one from the Alexandria database"}, "values": {"sites": {"Y1": {"Vzz_1e21_V_per_m2": 0.28, "asymmetry": 0.04}, "Y2": {"Vzz_1e21_V_per_m2": -0.87, "asymmetry": 0.97}, "Y3": {"Vzz_1e21_V_per_m2": -0.53, "asymmetry": 0.85}, "In": {"Vzz_1e21_V_per_m2": -22.0, "asymmetry": 0.23, "Vzz_axis": "at 52° to its shortest bond (to Y)", "isotope": "115In", "quadrupole_coupling_size_MHz": 411, "highest_NQR_line_MHz": 68.3}, "Si": {"Vzz_1e21_V_per_m2": 1.49, "asymmetry": 0.38}, "Se1": {"Vzz_1e21_V_per_m2": -3.29, "asymmetry": 0.44}, "Se2": {"Vzz_1e21_V_per_m2": -2.58, "asymmetry": 0.18}}}, "ground_state": {"method": "r²SCAN+rVV10", "program": "dft", "energy_above_hull_meV_per_atom": 100, "magnetic_order": "none"}, "notes_on_the_results": {"notes": ["By Löwdin's projections, In's p orbital along the axis of Vzz holds 1.03 electrons, and the two across it 0.73 each on average. These counts move charge from anions to cations, so they compare only between sites with like neighbours, and to about 0.03 electron. In our tests such counts followed large changes of a gradient, but not always those of about 10%.", "At Y1, Y2, Y3, Si, Se1 and Se2, a coarser mesh of k-points may change the gradient by up to a quarter, or by 0.04 × 10²¹ V/m² where it is small.", "Where the asymmetry is near 1, Vzz's sign and axis say little."]}, "run_times": {"this_property": ["r²SCAN+rVV10 single point with electric field gradients, 2 runs (12 atoms): 19 s (288 k-points) and 48 s (648 k-points) on 16 vCPUs (Intel Xeon).", "r²SCAN+rVV10 single point (12 atoms, 288 k-points): 19 s on 16 vCPUs (AMD EPYC).", "Together these used 23 vCPU-minutes."]}}